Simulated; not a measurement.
{"property": "capture of carriers at a defect's level", "host": "monoclinic HfO₂", "formula": "HfO2", "space_group": "P2_1/c", "defect": "Te on a site of O", "symbol": "Te_O", "level": "(0/-1)", "lies_on": "site 2 of O's 2 kinds (3 Hf at a mean 2.08 Å in the crystal)", "series": ["Capture at the levels of Te_O in monoclinic HfO₂", "Capture at the (0/-1) level of Te_O in monoclinic HfO₂, alone and with a neighbouring defect", "Capture at the (0/-1) level of defects on a site of O in monoclinic HfO₂", "Capture at the (0/-1) level of Te on an anion's site, in several hosts"], "method": "Every value is calculated by DFT, and not measured, in our plane-wave PAW DFT code. Each is under its method's name: the screened hybrid HSE06; DD-r²SCAN, which is r²SCAN with a share of 1/ε∞ = 0.22 of unscreened exact exchange; the middle-range hybrid HISS; or plain r²SCAN, whose gap is too narrow. The cell has 144 sites, on r²SCAN's lattice, with one mean-value k-point and smooth cutoffs centred on 510 eV (HSE06 and HISS) and 540 eV (DD-r²SCAN and r²SCAN). Each charge's start came from a search of many sites, shapes and spins in r²SCAN and HSE06. HSE06 relaxed those starts. To find two states that a downhill path joins, one charge's structure is then given the other charge and relaxed. Each method relaxed both states at those spins, and followed each along the line through the minima, with closed shells kept unpolarised. Lower electronic states were searched for at both minima's structures, and not at the other points. The points take a looser SCF tolerance than the default, which moved a test's energy by under 0.2 meV. Where the carrier leaves its orbital on the defect, the difference of the two curves is extended as a straight line. Levels have Kumagai and Oba's correction (Phys. Rev. B 89, 195205), and count from that method's own band edges. The ions beyond the cell are added, as a second vibration that a point charge displaces, to the relaxation energies, Huang–Rhys factors, light, barriers and cross-sections. Cross-sections follow Alkauskas, Yan and Van de Walle (Phys. Rev. B 90, 075202), on each method's anharmonic curves. All take HSE06's electron–phonon coupling with the bands within 26 meV of the edge, uncorrected for the cell's charge, and a point charge's Sommerfeld factor at HSE06's harmonic mean mass. That analysis is by our own code. There is no spin–orbit coupling, dispersion term, vibrational entropy or narrowing of the gap by vibrations.", "lab_check": {"result": "This kind missed most of the marks that were set before it was compared with measurements. Only its levels passed. The figures are HSE06's, mostly for Si, Ge and GaN, and no gate oxide or silicon nitride was checked.", "levels": "Passed in HSE06 and DD-r²SCAN, and missed in the other two. 55 of 57 were found, and missed by 0.13 eV on average (10% of the gap), and by up to 0.67. DD-r²SCAN's missed by 0.13, HISS's by 0.18 and r²SCAN's by 0.28. Differences within a host missed by 0.14 eV, which is 90% of their mean size, though those over 0.2 eV had the right sign in 93% of pairs. The only three in oxides (Ga₂O₃ and ZnO) were all about 0.4 eV too shallow (34 to 71% of their depth). HSE06's gaps of GaN and AlN are 8% too narrow, and the other hybrids' 5 to 16% too wide. Oxides' gaps may be further off.", "relaxation_energies": "Missed. 20 were too large by 0.17 eV on average (53% of the measured mean), as an offset and not a factor, and the other hybrids' were larger still. In GaN about 0.07 eV of that comes from how the measured ones are defined. Changes within a host were good to 28%, and those over 0.1 eV had the right sign in 96% of pairs. Ten phonon energies were 37% too low, largely as they leave out the ions beyond the cell.", "light": "Missed. All 16 energies were too low, by 0.45 eV on average (17%; DD-r²SCAN's missed by 12% and HISS's by 11%) and by up to 1.3 in ZnO, though changes over 0.2 eV within a host all had the right sign. Ten widths in GaN were within 11% on average, but their order was unreliable.", "cross_sections": "Missed badly. 30 of 44 got a value. The 16 that release under three times their relaxation energy were off by a median factor of 10, and by up to 10⁵. The other 14 were off by a median factor of about 6,000, and by up to 10¹⁰ or more, nearly all too low, as were all 7 at attractive centres.", "barriers": "Missed. The cross-sections' own had a value for only 11, which missed by 0.02 eV on average, or as much as their size. Of the 16 classical barriers on the curves, 8 were under 0.1 eV, and the rest were 0.12 to 2.3 eV. So a high barrier or a small cross-section here doesn't show that the real capture is slow."}, "known_error": "A random sample, of 69 levels of 25 defects, was repeated in HSE06 in a cell about twice as large, at one k-point. In gaps over 2 eV the levels moved by 0.3% of the gap on average, the relaxation energies by 1.5% of their mean and the barriers by 5% of theirs. In narrower gaps those were 1.3%, 7% and 27%, the last mostly in a few cases. Cross-sections typically moved under twofold, but at worst by over 10⁵ (in Ge). By the later, fuller set of those repeats, about one in nine distances between the minima, and one in seven Huang–Rhys factors, moved by 10% or more. Searching 26 crossings in all coordinates changed their barriers by about 20% of their mean, and lowered 5 by over 0.1 eV. In a small cell, VASP's HSE06 repeated 172 sums of the two relaxation energies to 0.3% of their mean in the wider gaps, and to 0.5% in the narrower. In one more it ended in another electronic state, and was 55% higher. A barrier that rests on an extended curve is rough. Searching 47 defects again, with three times the random moves, found a state that was over 0.1 eV lower at 5 of their 154 stable charges (3%), all in oxides.", "definitions": "Q is the mass-weighted distance along the straight line from the higher charge's minimum (x = 0) to the lower's (x = 1). A charge's relaxation energy is its energy at the other's structure above its own minimum. Its phonon energy is from the cell's curvature along Q about that minimum, and its Huang–Rhys factor counts the phonons in its relaxation. A barrier on the curves is the least classical energy at which the two states meet, with the carrier at its band's edge. Tunnelling or a crossing off the line can make a real activation energy far lower, and a repulsive centre's field adds to it. Marcus's is (released − λ)²/4λ, for the mean relaxation energy λ, where the two are within twofold. A capture is inverted if it releases more than the final charge's relaxation energy. Light's energies are vertical ones, between the level and that band's edge. They're given where they lie in the gap and both charges keep the carrier on the defect, and don't show that it glows. A width is at half height, for a Gaussian. It takes one vibration along the line for all those in the cell, and so is narrower than they would give wherever soft and stiff ones both take part. A cross-section is for direct capture by many phonons alone, into one final structure, and is the coefficient over √(3kT/m), with the density-of-states mass. It leaves out capture through excited or hydrogen-like states, other vibrations, Auger capture and light, so a real one can be far larger. The carrier is taken to be in its band, though many oxides trap holes by themselves. A host's atom between the sites, with an empty site beside it, has sometimes just swung aside by about 1 Å, with its bonds whole. A small v is a vacancy.", "notes_with_values_in_HSE06_unless_they_name_another_method": ["In this host HSE06 traps a hole with no defect, about 0.11 eV from its band's edge. So a defect binds one only by as much as its level is deeper than that."], "band_gap_eV": {"HSE06": 5.72, "DD-r²SCAN": 6.58, "HISS": 6.58, "r²SCAN": 4.59}, "level_above_valence_band_eV": {"HSE06": 5.38, "DD-r²SCAN": 5.89, "HISS": 6.13, "r²SCAN": 4.54}, "distance_between_the_minima_u½Å": {"HSE06": 2.51, "DD-r²SCAN": 2.82, "HISS": 2.69, "r²SCAN": 2.32}, "longest_move_of_an_atom_Å": {"HSE06": 0.18, "DD-r²SCAN": 0.19, "HISS": 0.19, "r²SCAN": 0.16}, "part_of_each_relaxation_energy_from_ions_beyond_the_cell_eV": 0.28, "states": [{"charge": 0, "net_spin_μB": 0, "structure_in_HSE06": "One Te lies 0.92 Å from a 3-fold site of O, with 4 Hf at 2.57 to 2.90 Å and 8 O at 2.69 to 3.01 Å. Only an atom's twelve nearest neighbours are counted, and others may be as near as the last.", "relaxation_energy_eV": {"HSE06": 0.91, "DD-r²SCAN": 1.04, "HISS": 1.04, "r²SCAN": 0.8}, "phonon_energy_meV": {"HSE06": 29, "DD-r²SCAN": 28, "HISS": 30, "r²SCAN": 28}, "Huang_Rhys_factor": {"HSE06": 25.0, "DD-r²SCAN": 30.0, "HISS": 29.0, "r²SCAN": 22.0}}, {"charge": -1, "net_spin_μB": 1, "structure_in_HSE06": "One Te lies 0.90 Å from a 3-fold site of O, with 4 Hf at 2.58 to 2.91 Å and 8 O at 2.68 to 3.02 Å. Only an atom's twelve nearest neighbours are counted, and others may be as near as the last.", "relaxation_is_a_rough_one_from_an_extended_curve_in": "HSE06, DD-r²SCAN, HISS and r²SCAN", "relaxation_energy_eV": {"HSE06": 0.68, "DD-r²SCAN": 0.77, "HISS": 0.8, "r²SCAN": 0.59}, "phonon_energy_meV": {"HSE06": 26, "DD-r²SCAN": 26, "HISS": 27, "r²SCAN": 23}, "Huang_Rhys_factor": {"HSE06": 19.0, "DD-r²SCAN": 22.0, "HISS": 23.0, "r²SCAN": 17.0}}], "electron_capture": {"reaction": "Te_O(0) + e⁻ → Te_O(-1)", "centre": "neutral", "energy_released_eV": {"HSE06": 0.34, "DD-r²SCAN": 0.69, "HISS": 0.45, "r²SCAN": 0.05}, "barrier_rests_on_an_extended_curve_in": "HSE06, DD-r²SCAN, HISS and r²SCAN", "barrier_on_the_curves_eV": {"HSE06": 0.05, "DD-r²SCAN": 0.0, "HISS": 0.05}, "Marcus's_barrier_eV": {"HSE06": 0.07, "DD-r²SCAN": 0.01, "HISS": 0.06, "r²SCAN": 0.15}, "absorbed_light_that_frees_the_carrier_eV": {"HSE06": 1.25, "DD-r²SCAN": 1.73, "HISS": 1.49, "r²SCAN": 0.85}, "doubts_on_the_cross_section": "A value over 2.7e-14 cm² passes what s-wave scattering allows at 300 K, so it only shows that the capture is very fast.", "direct_multiphonon_cross_section_at_300_K_cm²": {"HSE06": 1.2e-14, "DD-r²SCAN": 8.9e-14, "HISS": 1.7e-14, "r²SCAN": 4.1e-16}, "its_range_among_the_hybrids_in_decades": 0.9, "in_HSE06": {"coupling_eV_per_u½Å": 0.062, "coupling_taken_at": "Te_O(-1)", "Sommerfeld_factor_at_300_K": 1.0, "coefficient_at_300_K_cm³_per_s": 1.2e-07, "cross_section_cm²": {"150 K": 1.3e-14, "450 K": 1.2e-14}, "its_activation_energy_near_300_K_eV": 0.0}}, "hole_capture": {"reaction": "Te_O(-1) + h⁺ → Te_O(0)", "centre": "attractive", "energy_released_eV": {"HSE06": 5.38, "DD-r²SCAN": 5.89, "HISS": 6.13, "r²SCAN": 4.54}, "barrier_on_the_curves_eV": {"HSE06": "over 2.5", "DD-r²SCAN": "over 2.5", "HISS": "over 2.5", "r²SCAN": "over 2.5"}, "Marcus's_barrier_eV": {"HSE06": "over 2.5", "DD-r²SCAN": "over 2.5", "HISS": "over 2.5", "r²SCAN": "over 2.5"}, "emitted_light_eV": {"HSE06": 4.47, "DD-r²SCAN": 4.85, "HISS": 5.09, "r²SCAN": 3.74}, "its_width_at_0_K_eV": {"HSE06": 0.49, "DD-r²SCAN": 0.51, "HISS": 0.51, "r²SCAN": 0.48}, "doubts_on_the_cross_section": "In HSE06 the capture releases over three times its relaxation energy, where one vibration gives far too little, and other routes usually take over. The coupling along the line is very weak, as it is where symmetry forbids it, so other vibrations, or a band just past the edge, may carry the capture. An attractive centre often captures much faster through its hydrogen-like states.", "direct_multiphonon_cross_section_at_300_K_cm²": {"HSE06": "under 1e-24", "DD-r²SCAN": "under 1e-24", "HISS": "under 1e-24", "r²SCAN": "under 1e-24"}, "in_HSE06": {"coupling_eV_per_u½Å": 0.0034, "coupling_taken_at": "Te_O(-1)", "Sommerfeld_factor_at_300_K": 15.0}}, "agreement_between_methods": {"the_level_lies": {"in the gap's upper half": "HSE06, DD-r²SCAN, HISS and r²SCAN"}, "the_lower_barrier_on_the_curves_is": {"the electron's": "HSE06, DD-r²SCAN, HISS and r²SCAN"}, "the_electron's_capture_is": {"not inverted": "HSE06, DD-r²SCAN, HISS and r²SCAN"}, "the_hole's_capture_is": {"inverted": "HSE06, DD-r²SCAN, HISS and r²SCAN"}, "range_of_λ_among_the_hybrids_as_percent_of_its_mean": 14}, "atoms_in_HSE06": {"orbital_that_takes_the_carrier": "By Löwdin's projections at x = 0.5 and one k-point, which can make like atoms differ, it has 39% on Hf1 (mostly d), 16% on Hf6 (mostly d) and 6% on Hf7 (mostly d), and 9% on the half of the atoms that is furthest from the defect.", "bonds_and_near_distances_that_change_most_Å_from_0_to_-1": ["Hf1–Hf6 3.19 → 3.03", "Hf7–O4 2.268 → 2.137", "Hf1–O2 2.141 → 2.243", "O3–Hf1 2.134 → 2.222", "Hf1–O4 2.032 → 2.104", "Hf4–Te1 3.543 → 3.485", "O1–Hf3 2.103 → 2.047"], "columns": "atom | place at x = 0, in Å from the defect's middle | move to x = 1, in Å | moments at x = 0 and 1, in μB | Bader charges likewise", "nearest_atoms": ["Te1 | 0.00 0.00 0.00 | 0.06 -0.03 0.01 | 0.00 0.02 | -0.85 -0.87", "Hf1 | 2.40 0.76 -0.52 | 0.01 0.10 -0.03 | 0.00 0.38 | 2.58 2.31", "Hf2 | -1.17 -2.30 0.06 | 0.00 0.01 -0.01 | 0.00 0.00 | 2.58 2.57", "O1 | 1.09 2.46 0.09 | -0.07 0.01 0.04 | 0.00 0.03 | -1.37 -1.37", "O2 | 2.75 -0.80 0.91 | 0.02 0.01 0.01 | 0.00 0.01 | -1.40 -1.41", "Hf3 | -0.86 3.23 -0.09 | -0.01 0.01 0.02 | 0.00 0.03 | 2.77 2.75", "Hf4 | 1.44 -2.41 2.16 | 0.00 0.01 -0.01 | 0.00 0.00 | 2.77 2.76", "O3 | 3.10 -0.87 -1.71 | 0.01 -0.03 0.00 | 0.00 0.02 | -1.40 -1.41", "Hf5 | 1.55 2.81 2.08 | -0.01 0.00 0.01 | 0.00 0.02 | 2.75 2.75", "O4 | 3.73 1.89 -1.56 | 0.14 0.00 -0.10 | 0.00 0.05 | -1.39 -1.42", "Hf6 | 4.25 3.32 -0.05 | -0.05 -0.05 -0.01 | 0.00 0.19 | 2.76 2.63", "Hf7 | 4.68 0.20 -2.74 | -0.03 0.00 0.01 | 0.00 0.05 | 2.76 2.73"]}, "curves_in_HSE06": {"columns": "x | Q in u½Å | the cell's energy in eV above its own minimum, of Te_O(0) | of Te_O(-1). Brackets mark a point that the curve leaves out, as one charge's electrons are changing their state there or before it, and a dash one that wasn't obtained.", "points": ["-2.02 | -5.06 | 2.604 | –", "-1.48 | -3.72 | 1.402 | –", "-0.97 | -2.44 | 0.601 | –", "-0.47 | -1.18 | 0.140 | (0.564)", "0.00 | 0.00 | 0.000 | (0.356)", "0.25 | 0.63 | 0.040 | 0.230", "0.50 | 1.26 | 0.158 | 0.112", "0.75 | 1.88 | 0.355 | 0.030", "1.00 | 2.51 | 0.630 | 0.000", "1.55 | 3.89 | 1.505 | 0.164", "2.04 | 5.12 | 2.591 | 0.616", "2.54 | 6.39 | 3.983 | 1.409", "3.07 | 7.70 | 5.712 | 2.606"]}, "host_crystal": {"primitive_cell_Å": ["5.1136 0.0000 -0.0068", "0.0000 5.1816 0.0000", "-0.8647 0.0000 5.2237"], "supercell_matrix": [[-1, 2, -1], [1, 2, 1], [2, -1, -1]], "nearest_image_Å": 12.4, "means_over_directions_in_r²SCAN": {"optical_permittivity": 4.55, "static_permittivity": 17.6, "mean_longitudinal_optical_phonon_meV": 83}, "masses_of_one_band_and_valley_in_HSE06": {"electron": {"density_of_states": 1.6, "harmonic_mean": 1.3}, "hole": {"density_of_states": 3.1, "harmonic_mean": 2.7}}}, "run_times": ["HSE06 relaxation and search for lower electronic states in our DFT code, 3 runs (144 atoms): 27 to 36 s each on one H200.", "HSE06 in our DFT code: both charges' relaxations, the points of both curves, and the searches for lower electronic states (144 atoms): 205 s on one H200.", "HSE06 relaxation of the perfect supercell, and band edges in the primitive cell, in our DFT code (144 atoms): 19 s on one H200.", "HSE06 electron–phonon couplings with the band edges in our DFT code (144 atoms): 157 s on one H200.", "DD-r²SCAN in our DFT code: both charges' relaxations, the points of both curves, and the searches for lower electronic states (144 atoms): 287 s on one H200.", "DD-r²SCAN relaxation of the perfect supercell, and band edges in the primitive cell, in our DFT code (144 atoms): 17 s on one H200.", "HISS in our DFT code: both charges' relaxations, the points of both curves, and the searches for lower electronic states (144 atoms): 300 s on one H200.", "HISS relaxation of the perfect supercell, and band edges in the primitive cell, in our DFT code (144 atoms): 49 s on one H200.", "r²SCAN in our DFT code: both charges' relaxations, the points of both curves, and the searches for lower electronic states (144 atoms): 712 s on 32 vCPUs (AMD EPYC).", "r²SCAN relaxation of the perfect supercell, and band edges in the primitive cell, in our DFT code (144 atoms): 20 s on 32 vCPUs (AMD EPYC)."]}